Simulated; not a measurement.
{"formula": "BaAuNpO6", "space_group": "C2", "property": "band gap", "method": {"name": "HSE06, without phonons or spin–orbit coupling, but for the values that name the coupling", "program": "dft", "known_error": "In our three tests on gaps that end in an empty f level, HSE06 without spin–orbit coupling lay 0 to 1.1 eV above the measured optical gap."}, "notes": ["If this gap lies between the filled and the empty d levels of Au, excitations within that shell can absorb light far below it.", "HSE06's band edges were sought on its k-mesh, at points where the ground state's bands lie at or near their edges, and where its own levels pointed to a narrower gap. So a place that symmetry doesn't fix is usually taken from those bands, and is only rough.", "The change that spin–orbit coupling makes to the gap is from HSE06 made self-consistent with it.", "Coordinates of k are in the reciprocal axes of the conventional cell."], "structure": {"cell": {"a": 6.091, "b": 9.087, "c": 5.673, "beta": 95.1}, "sites": [["Ba", "2a", 0, 0, 0], ["Au", "2b", 0, 0.704, 0.5], ["Np", "2b", 0, 0.3661, 0.5], ["O", "4c", 0.1182, 0.239, 0.7397], ["O", "4c", 0.1335, 0.5358, 0.7003], ["O", "4c", 0.189, 0.8555, 0.6686]], "relaxed_in": "r²SCAN", "starting_structure": "a calculated one from the Alexandria database"}, "values": {"band_gap_eV": 2.55, "gap_type": "indirect, but nearly direct", "valence_top_at": "near k = (0.16, 0, 0.42)", "conduction_bottom_at": "zone-boundary point k = (0, 0, 0.5)", "least_direct_gap_eV": 2.56, "least_direct_gap_at": "near k = (0.12, 0, 0.43)", "band_gap_with_spin_orbit_eV": 2.24, "least_direct_gap_with_spin_orbit_eV": 2.26}, "ground_state": {"method": "r²SCAN", "program": "dft", "energy_above_hull_meV_per_atom": 162, "band_gap_eV": 0.95, "band_gap_with_spin_orbit_eV": 0.72, "magnetic_order": "none"}, "notes_on_the_results": {"notes": ["At their nearest, the two edges' k-points lie 0.18 Å⁻¹ apart.", "The coupling changes the ground state's gap by at most a third, and on average narrows its direct gaps by under a third of the least one, so the bands are taken not to be inverted by it."]}, "run_times": {"this_property": ["HSE06 single point with band energies, 2 runs (9 atoms): 2.1 min (5×5×5 k-mesh, bands at 7 k-points) and 2.4 min (84 k-points, bands at 6 k-points) on 16 vCPUs (Intel Xeon).", "HSE06+SOC single point with band energies (9 atoms, 84 k-points, bands at 4 k-points): 16 min on 16 vCPUs (Intel Xeon).", "Together these used 5.4 vCPU-hours."]}}